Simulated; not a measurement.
{"formula": "Ca2PtSnO6", "space_group": "P2_1/c", "property": "point defect", "of": {"defect": "Sn on Pt's site"}, "method": {"name": "HSE06 supercell at one k-point, with the atoms held where r²SCAN left them after a search in PBEsol, and corrected for its size", "program": "VASP 6.6.1, with our DFT code for the band gap and the permittivities, and pydefect 0.10.1 for the correction", "known_error": "This sort of defect wasn't checked systematically, but donors' levels deeper than 0.1 eV were 0.3 eV from measured ones on average, and anion vacancies' 0.5 eV; it binds localised holes less deeply than our study in r²SCAN, by up to 2 eV in the widest gaps."}, "notes": ["Charges from +2 to −2 were calculated, in a supercell of 80 atoms whose images lie 10.9 Å apart. There, at one mean-value k-point, away from Γ, VASP relaxed 16 defect structures with PBEsol, and then, with r²SCAN, the best at each charge that the defect held. A relaxation stops, often at its first step in the second functional, once it is predicted to gain under 4 meV more in the first or 8 meV in the second, and that gain is counted. One that runs out of steps may have up to 50 meV left. The size correction (after Kumagai and Oba) uses a static permittivity of 12.8 to 15.7 by axis.", "An electron that might trap itself beside it wasn't sought. Only the nearest neighbours are listed, so longer bonds may be left out.", "In such a compound of Pt, HSE06's gap may be too wide as well as too narrow, and the levels' depths err with it.", "The remaining notes are on the crystal's structure and ground state.", "In our tests on compounds of Rh, Ir, Pd, Pt or Au with oxygen or a halogen, the gap in r²SCAN was typically 30 to 50% narrower than HSE06's, which may itself be too wide."], "caution": "Some of these results are doubtful; see the notes after them.", "values": {"host_band_gap_eV": 2.76, "stable_charges": [0], "transition_levels": []}, "structure": {"cell": {"a": 5.456, "b": 5.64, "c": 9.451, "beta": 124.56}, "sites": [["Ca", "4e", 0.2319, 0.0589, 0.7487], ["Pt", "2a", 0, 0, 0], ["Sn", "2d", 0.5, 0, 0.5], ["O", "4e", 0.1398, 0.2014, 0.4462], ["O", "4e", 0.245, 0.6999, 0.4441], ["O", "4e", 0.3537, 0.0382, 0.2471]], "relaxed_in": "r²SCAN", "starting_structure": "a calculated one from the Alexandria database"}, "ground_state": {"method": "r²SCAN", "program": "our DFT code", "energy_above_hull_meV_per_atom": 37, "magnetic_order": "none"}, "notes_on_the_results": {"notes": ["VASP then ran HSE06 on two of the defect's structures and on the perfect cell, with the atoms held. Those are the states that were stable in r²SCAN or might become so, and the hybrid hasn't tested any other charge. The valence-band top is the perfect cell's highest level, moved by r²SCAN's step from its k-point to the true top, and the gap of 2.8 eV is HSE06's by our DFT code. These values leave out spin–orbit coupling, which narrows the ground state's gap by 0.09 eV.", "The defect is neutral at every Fermi level, with no level found in the gap. No positive state was found to be stable in the gap. No negative state was found to be stable in the gap.", "Counting from the valence-band top, the study from r²SCAN's energies, in the same gap, has (+1/0) at 0.11 eV. That study's energy at a charge of +1 isn't plain r²SCAN's, whose self-interaction tends to spread a carrier. The trapped hole's energy is taken from its orbital, as calculated in the same structure without that carrier.", "At a charge of 0, it has 6 O at 2.05 Å, where Pt had 6 O at 2.03 Å.", "In HSE06 some of the charge is in a band at a charge of +1, so that state is left out.", "These further numbers aren't settled. A state at a charge of +1 isn't counted, since some of the charge is in a band. If it is counted, then by HSE06's own states, at +1 and 0, (+1/0) lies 0.03 eV above the valence-band top. The energy of so spread a hole depends on the cell. At its one k-point, the perfect crystal's highest filled level lies 0.15 eV below the valence-band top, and the hole gains up to 0.14 eV by exchange with itself."]}, "run_times": {"this_property": ["Our DFT code, r²SCAN single point (20 atoms, 36 k-points): 11 s on 4 vCPUs (AMD EPYC).", "Our DFT code, HSE06 single point with band energies (20 atoms, 40 k-points, bands at 2 k-points): 87 s on 16 vCPUs (AMD EPYC).", "Our DFT code, r²SCAN single point with band energies (20 atoms, 72 k-points, bands at 4 k-points): 14 s on 4 vCPUs (AMD EPYC).", "Our DFT code, r²SCAN DFPT Γ-point phonons, permittivity and Born charges with their ground state (20 atoms, 72 k-points, further k-points of its own for the field's response): 91 s on 16 vCPUs (AMD EPYC).", "pydefect, finite-size charge corrections, 18 runs: 2 to 3 s each on 4 vCPUs, summing to 43 s.", "Its runs, timed or not, include those on the perfect crystal, and the semilocal search for the defect's structures."]}}